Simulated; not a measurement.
{"formula": "CaYGa3O7", "space_group": "Cmm2", "property": "lattice thermal conductivity", "of": {"temperature_K": 300}, "method": {"name": "harmonic phonons by finite displacements in r²SCAN", "program": "Our DFT code for the forces and phonopy 4.13 for the interpolation, with our own scripts for the force constants and sums", "known_error": "In our tests of r²SCAN, 11 of 136 crystals with a measured structure had an imaginary mode, and in 7 crystals whose lowest mode was at 20i to 73i cm⁻¹, VASP's lay within 9 cm⁻¹ of it."}, "notes": ["Wavevectors q are in the reciprocal axes of the conventional cell.", "The remaining notes are on the crystal's structure and ground state.", "The gap in r²SCAN is typically 20 to 30% too narrow, by our tests."], "caution": "Some of these results are doubtful; see the notes after them.", "values": {"conductivity_W_per_m_K": null}, "structure": {"cell": {"a": 11.045, "b": 11.114, "c": 5.171}, "sites": [["Ca", "4e", 0, 0.1597, 0], ["Y", "4d", 0.34, 0, 0.0342], ["Ga", "4c", 0.25, 0.25, 0.5185], ["Ga", "4d", 0.1468, 0, 0.4797], ["Ga", "4e", 0, 0.3559, 0.5549], ["O", "2a", 0, 0, 0.3177], ["O", "2b", 0, 0.5, 0.7343], ["O", "4d", 0.1522, 0, 0.8262], ["O", "4e", 0, 0.3708, 0.2077], ["O", "8f", 0.1248, 0.2853, 0.734], ["O", "8f", 0.2253, 0.1222, 0.3011]], "relaxed_in": "r²SCAN", "starting_structure": "a calculated one from the Materials Project"}, "ground_state": {"method": "r²SCAN", "program": "our DFT code", "energy_above_hull_meV_per_atom": 57, "magnetic_order": "none"}, "notes_on_the_results": {"notes": ["No conductivity was calculated, since the Boltzmann equation needs every phonon to be real.", "There are imaginary modes at 5 of the 6 wavevectors that were calculated. The lowest calculated mode is 76i cm⁻¹ at q = (1/2, 1/2, 0). It has 59% of its kinetic energy on O, 21% on Ca and 12% on Y. O moves furthest. So the crystal would distort at 0 K, unless zero-point motion prevents it. Heat can make such a structure stable, which harmonic phonons can't show."]}, "run_times": {"this_property": ["Our DFT code, r²SCAN single point, 43 runs (24 atoms, 32 k-points): 19 to 51 s each on 4 vCPUs, summing to 25 min.", "Our DFT code, r²SCAN single point, 137 runs (48 atoms, 16 k-points): 7 to 32 s each on 16 vCPUs, summing to 27 min.", "Our DFT code, r²SCAN DFPT permittivity and Born charges with their ground state (24 atoms, 24 k-points, further k-points of its own for the field's response): 22 s on 16 vCPUs (Intel Xeon).", "phonopy, phonon spectrum and thermal properties from given force constants (24 atoms): 6 s on 4 vCPUs (AMD EPYC).", "phonopy, phonon density of states from given force constants (24 atoms): 2 s on 4 vCPUs (AMD EPYC).", "Together these used 8.9 vCPU-hours."]}}